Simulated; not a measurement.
{"formula": "Sc3GaTe6", "space_group": "Cmc2_1", "property": "point defect", "of": {"defect": "Sc vacancy", "site": ["Sc", "8b", 0.1816, 0.4036, 0.1103]}, "method": {"name": "HSE06 supercell at one k-point, with the atoms held where r²SCAN+rVV10 left them after a search in PBEsol, and corrected for its size", "program": "VASP 6.6.1, with our DFT code for the band gap and the permittivities, and pydefect 0.10.1 for the correction", "known_error": "This sort of defect wasn't checked systematically, but donors' levels deeper than 0.1 eV were 0.3 eV from measured ones on average, and anion vacancies' 0.5 eV."}, "notes": ["Charges from +1 to −3 were calculated, in a supercell of 60 atoms whose images lie 11.5 Å apart. There, at one mean-value k-point, away from Γ, VASP relaxed 50 defect structures with PBEsol, and then, with r²SCAN+rVV10, the best at each charge that the defect held. A relaxation stops, often at its first step in the second functional, once it is predicted to gain under 4 meV more in the first or 8 meV in the second, and that gain is counted. One that runs out of steps may have up to 50 meV left. The size correction (after Kumagai and Oba) uses a static permittivity of 18 to 20 by axis. Of two sites it is on the one that is lowest at a charge of −3, by 0.59 eV in PBEsol. Its other charges were started only there, and on another site its levels may differ.", "At a charge of −1 or above, the vacancy's holes can bond the anions around it in many ways. So further starting structures brought those anions together, or moved one towards the empty site. The most promising new structures, if any, were also relaxed in r²SCAN+rVV10, and count where it finds them clearly lower. A still lower one isn't ruled out.", "Only the nearest neighbours are listed, so longer bonds may be left out.", "The remaining notes are on the crystal's structure and ground state.", "Without spin–orbit coupling, a narrow gap in r²SCAN+rVV10 of a compound of Sb, Te, Hg or Tl can be too wide as well as too narrow."], "structure": {"cell": {"a": 11.573, "b": 14.313, "c": 6.953}, "sites": [["Sc", "4a", 0, 0.0924, 0], ["Sc", "8b", 0.1816, 0.4036, 0.1103], ["Ga", "4a", 0, 0.2939, 0.6392], ["Te", "4a", 0, 0.2795, 0.2673], ["Te", "4a", 0, 0.4621, 0.7981], ["Te", "8b", 0.1647, 0.039, 0.3019], ["Te", "8b", 0.1721, 0.2251, 0.8376]], "relaxed_in": "r²SCAN+rVV10", "starting_structure": "a calculated one from the Alexandria database"}, "values": {"host_band_gap_eV": 1.05, "stable_charges": [1, -1, -3], "further_charges_may_be_stable": true, "transition_levels": [{"charges": "+1/-1", "above_valence_band_eV": 0.29, "below_conduction_band_eV": 0.76}, {"charges": "-1/-3", "above_valence_band_eV": 0.55, "below_conduction_band_eV": 0.5}]}, "ground_state": {"method": "r²SCAN+rVV10", "program": "our DFT code", "energy_above_hull_meV_per_atom": 108, "magnetic_order": "none"}, "notes_on_the_results": {"notes": ["VASP then ran HSE06 on five of the defect's structures and on the perfect cell, with the atoms held. Those are the states that were stable in r²SCAN or might become so, and the hybrid hasn't tested any other charge. The valence-band top is the perfect cell's highest level, moved by r²SCAN's step from its k-point to the true top, and the gap of 1.1 eV is HSE06's by our DFT code. These values leave out spin–orbit coupling, which narrows the ground state's gap by 0.07 eV.", "As the Fermi level rises through the gap, the defect's charge goes from +1 to −1, then −3. (+1/−1) lies 0.29 eV above the valence-band top and 0.76 eV below the conduction-band bottom. It takes more than one electron at once, but there the charge 0 lies 0.10 eV higher, so near that a negative U isn't shown. (−1/−3) lies 0.55 eV above the valence-band top and 0.50 eV below the conduction-band bottom. It takes more than one electron at once (negative U), and there the charge −2 lies 0.12 eV higher.", "Counting from the valence-band top, the study from r²SCAN+rVV10's energies, in the same gap, has (+1/−1) at 0.25 eV; (−1/−3) at 0.47 eV.", "At a charge of −3, its 7 nearest Te (at first 2.90 to 3.18 Å away) move by up to 0.2 Å outwards and 0.1 Å inwards. At a charge of −1, its 7 nearest Te (at first 2.90 to 3.18 Å away) move by up to 0.1 Å outwards and 0.5 Å inwards. At a charge of +1, one Te atom nearby moves 2.1 Å towards the site, and then has 1 Ga at 2.86 Å and 3 Te at 2.93 to 3.03 Å."]}, "run_times": {"this_property": ["Our DFT code, r²SCAN single point, 2 runs (20 atoms): 19 s (16 k-points) and 47 s (64 k-points) on 4 vCPUs (AMD EPYC).", "Our DFT code, r²SCAN single point with band energies, 2 runs (20 atoms, 48 k-points): 29 s (bands at 20 k-points) and 60 s (bands at 67 k-points) on 16 vCPUs (AMD EPYC).", "Our DFT code, r²SCAN single point with band energies, 2 runs (20 atoms): 53 s (48 k-points, bands at 7 k-points) and 60 s (54 k-points, bands at 4 k-points) on 4 vCPUs (AMD EPYC).", "Our DFT code, HSE06 single point with band energies (20 atoms, 36 k-points, bands at 3 k-points): 5.1 min on 32 vCPUs (AMD EPYC).", "Our DFT code, r²SCAN DFPT Γ-point phonons, permittivity and Born charges with their ground state (20 atoms, 64 k-points, 216-point k-mesh for the density and further k-points of its own for the field's response): 11 min on 16 vCPUs (AMD EPYC).", "pydefect, finite-size charge corrections, 60 runs: 2 to 4 s each on 4 vCPUs, summing to 2.6 min.", "Its runs, timed or not, include those on the perfect crystal, and the semilocal search for the defect's structures."]}}